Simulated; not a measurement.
{"formula": "Sr2NiH4", "space_group": "Pmmn", "property": "spin–orbit splittings at the band edges", "method": {"name": "r²SCAN with spin–orbit coupling", "program": "dft", "known_error": "In our tests on 11 semiconductors with no atom heavier than tellurium, r²SCAN's split-off energies were typically 5% under the measured ones (in Carrier and Wei, arXiv:cond-mat/0403409), while its gaps are usually too narrow, and its spin splittings have had only one test against measurement (Sakano et al., arXiv:1205.3005)."}, "notes": ["The bands, and so the gap, were made self-consistent with spin–orbit coupling, with no atom moved.", "The crystal has an inversion, which with time reversal keeps every level twofold, so no band's spins are split.", "Coordinates of k are in the reciprocal axes of the conventional cell."], "caution": "The crystal's structure or ground state is in some doubt; see the notes after the results.", "values": {"r²SCAN_gap_without_the_coupling_eV": 0.84, "r²SCAN_gap_with_the_coupling_eV": 0.83, "valence_top_at": "near k = (0, 0, 0.15)", "conduction_bottom_at": "near k = (0, 0, 0.15)", "valence_spin_splitting_meV": 0, "valence_spin_splitting_coefficient_α_eV_Å": 0, "conduction_spin_splitting_meV": 0, "conduction_spin_splitting_coefficient_α_eV_Å": 0}, "structure": {"origin_choice": 2, "cell": {"a": 5.236, "b": 7.484, "c": 5.394}, "sites": [["Sr", "4e", 0.25, 0.5031, 0.2358], ["Ni", "2a", 0.25, 0.25, 0.7853], ["H", "4e", 0.25, 0.0505, 0.7012], ["H", "4f", 0.0157, 0.25, 0.9829]], "relaxed_in": "r²SCAN", "starting_structure": "a calculated one from the Alexandria database"}, "ground_state": {"method": "r²SCAN", "program": "dft", "energy_above_hull_meV_per_atom": 38, "magnetic_order": "none"}, "notes_on_the_results": {"notes": ["Without the coupling, neither edge is a threefold level that lies clear of the other bands, so no split-off energy is given.", "The remaining notes are on the crystal's structure and ground state.", "Another structure of this formula, one built by analogy with a form of Mg₂NiH₄, in space group C2/c, lies 6 meV per atom below the crystal.", "At its size, the gap in r²SCAN is typically 20 to 40% too narrow, by our tests, and can be under half the real one."]}, "run_times": {"this_property": ["r²SCAN+SOC single point with band energies (14 atoms, 72 k-points, with a search for the band edges over many further k-points): 25 s on 16 vCPUs (Intel Xeon)."]}}